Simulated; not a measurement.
{"formula": "Mg15Fe", "space_group": "P-6m2", "property": "orbital make-up of the electronic states", "method": {"name": "r²SCAN, with Löwdin's projections of the states", "program": "our DFT code", "known_error": "In our tests on 61 crystals, our DFT code and VASP agreed within 0.05 eV on a centre and 1 point on a share nine times in ten, but another choice of orbitals often changes a share by 10 to 60% of itself, and typically moves a centre by 0.1 eV, or by 0.3 for an early metal's d and 0.7 for a metal's p."}, "notes": ["Our DFT code projects the states on free atoms' orbitals, made orthogonal by Löwdin's method, and our own script averages over energy, so counts and shares are approximate.", "A shell's centre is the mean energy of the middle 80% of its filled states, over all its element's atoms, and its marks are the means around their 10% and 90% points. Its count includes its share of the bonds, so a formally empty shell has one too.", "Energies are from the Fermi level, and states are counted down to −12 eV. A shell may have gaps between its marks, so its centre is a mean and needn't be a level. Weight in a distant band can pull a mark far out, and the centre too.", "Densities of states are of both spins, and are converged to about 5%, except beside narrow peaks and in dips. Those at the Fermi level are averaged over about 0.1 eV, so beside a steep edge they take in its tail.", "The remaining notes are on the crystal's structure and ground state.", "r²SCAN puts the magnetic metals Cr, Fe and Co too low in energy beside many of their compounds, so one that has been made can seem unstable, most of all where that element is among its competing phases.", "r²SCAN can give a metal moments that are too large, or that the real one lacks, and can choose the wrong order."], "caution": "Some of these results are doubtful; see the notes after them.", "values": {"filled_shells": {"Fe 3d": {"electrons_per_atom": 6.7, "centre_eV": -2.95, "lower_mark_eV": -4.0, "upper_mark_eV": -0.5}}, "states_at_the_fermi_level_per_eV_per_atom": 0.47, "mean_states_per_eV_per_atom_in_ranges_from_the_fermi_level": {"−1.5 to 0 eV": 0.43, "−0.3 to 0 eV": 0.41, "0 to 0.3 eV": 0.43, "0 to 1.5 eV": 0.49}, "shares_at_the_fermi_level_percent": {"Fe 3d": 23, "the rest": 77}, "states_at_the_fermi_level_per_eV_per_atom_of_its_element": {"Fe 3d": 1.71}}, "structure": {"cell": {"a": 6.284, "c": 10.111}, "sites": [["Mg", "1a", 0, 0, 0], ["Mg", "2h", "1/3", "2/3", 0.2472], ["Mg", "3j", 0.5012, 0.4988, 0], ["Mg", "3k", 0.4987, 0.5013, 0.5], ["Mg", "6n", 0.8371, 0.1629, 0.2577], ["Fe", "1b", 0, 0, 0.5]], "relaxed_in": "r²SCAN", "starting_structure": "a calculated one from the Alexandria database"}, "ground_state": {"method": "r²SCAN", "program": "our DFT code", "energy_above_hull_meV_per_atom": 75, "magnetic_order": "antiferromagnetic"}, "notes_on_the_results": {"notes": ["Within 1.5 eV of the Fermi level the density of states, per eV and atom and averaged over about 0.1 eV, is highest (0.59) at +1.20 eV. Within 1.5 eV of the Fermi level it is lowest (0.39) at the lower end of that range.", "The rest of the states lies in shells that aren't named, such as most elements' outer s, or in no orbital, as between the atoms. At the Fermi level it is so large that the named shells are a poor description. Most metals' empty p shells aren't projected on, so their neighbours' counts and shares take in part of that weight."]}, "run_times": {"this_property": ["Our DFT code, r²SCAN single point with density of states (32 atoms, 147 k-points, 576-point k-mesh for the density of states, spin-polarised): 3.6 min on 16 vCPUs (Intel Xeon)."]}}